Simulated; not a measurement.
{"formula": "La2MnAlO6", "space_group": "P4/mmm", "property": "magnetic ground state among collinear orders", "method": {"name": "r²SCAN+U (U = 1.7 eV on Mn)", "program": "dft", "known_error": "On oxides and halides with a U in our tests, it told rightly whether a magnet has a net moment or is an antiferromagnet in 158 of 184, missed measured ordered moments by 0.3 μB on average, and gave an order to 10 of 11 that really have none. Its competing phases and elements may have used any of our builds. Put on one zero, their energies agreed within 0.13 meV per atom in nine of ten, but about one magnetic run in fifty ended in another state."}, "notes": ["The moments are spins alone, and a site's is that within a sphere whose radius is about 0.4 of its atom's shortest bond."], "caution": "Some of these results are doubtful; see the notes after them.", "values": {"magnetic_order": "antiferromagnetic", "kind_of_order_is_decided_in_this_method": false, "net_moment_μB_per_formula_unit": 0.0, "site_moments_μB": {"Mn": [3.38, -3.38]}, "list_of_orders": [{"order": "the ground state's order (spins opposed in none of the Mn–Mn pairs at 3.84 Å and all at 7.73 Å)", "energy_meV_per_magnetic_atom": -0.3}, {"order": "spins opposed in none of the Mn–Mn pairs at 3.84 Å and half at 7.73 Å", "energy_meV_per_magnetic_atom": -0.2}, {"order": "parallel spins", "energy_meV_per_magnetic_atom": 0}, {"order": "spins opposed in 1/4 of the Mn–Mn pairs at 3.84 Å and none at 7.73 Å", "energy_meV_per_magnetic_atom": 44}, {"order": "spins opposed in all of the Mn–Mn pairs at 3.84 Å and all at 7.73 Å", "energy_meV_per_magnetic_atom": 266}]}, "structure": {"cell": {"a": 3.844, "c": 7.72}, "sites": [["La", "2g", 0, 0, 0.2537], ["Mn", "1c", 0.5, 0.5, 0], ["Al", "1d", 0.5, 0.5, 0.5], ["O", "2e", 0, 0.5, 0.5], ["O", "2f", 0, 0.5, 0], ["O", "2h", 0.5, 0.5, 0.2598]], "relaxed_in": "r²SCAN+U (U = 1.7 eV on Mn)", "starting_structure": "a calculated one from the Alexandria database"}, "ground_state": {"method": "r²SCAN+U", "program": "dft", "energy_above_hull_meV_per_atom": 46}, "notes_on_the_results": {"notes": ["By their coarse meshes of k-points, the list's energies can be several meV off.", "The magnetic order is undecided, since the lowest states are too close to rank with confidence. One of them has a net moment of 4.0 μB per formula unit, and the values are for another. Spins are parallel out to 7.69 Å, and opposed in all of the Mn–Mn pairs at 7.72 Å and in none at 8.60 Å. The spins form alternating (001) layers, 7.7 Å apart. The pairs that O bridges at over 140° are Mn–O–Mn at 3.84 Å (180°), all parallel.", "This is the lowest state found from eight collinear starts. The list's distances and energies, per Mn, are from rougher runs with fewer k-points, on the structure relaxed from parallel spins. With the two compared states relaxed and with the full k-points, this state lies 0.7 meV per Mn below parallel spins. The list leaves out further states, from +175 up.", "The Mn ions lie on a symmetry axis and, by a rough count from the net moment, may have their d level partly filled, and no run started from a Jahn–Teller distortion that alternates from ion to ion. So r²SCAN+U could have missed a gap that needs such a distortion, or an order of the orbitals or charges.", "The electrons with a U may settle in several states, and this is the lowest that a search found in this cell.", "The crystal comes out as a metal with its U, which suits insulators: a U favours moments, and an order of charges or orbitals that would open a gap can be missed."]}}